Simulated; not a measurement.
{"formula": "CaPd3Si2", "space_group": "Imma", "property": "band gap", "method": {"name": "HSE06, without phonons or spin–orbit coupling", "program": "dft", "known_error": "In our tests HSE06 closed several narrow gaps, of up to 0.3 eV, and an optical one of 0.75 eV. A zero can also be false where the real crystal has a lower symmetry."}, "structure": {"cell": {"a": 7.188, "b": 9.862, "c": 5.664}, "sites": [["Ca", "4e", 0, 0.25, 0.7123], ["Pd", "4c", 0.25, 0.25, 0.25], ["Pd", "8f", 0.2977, 0, 0], ["Si", "8h", 0, 0.0785, 0.1813]], "relaxed_in": "r²SCAN", "starting_structure": "a guess, made by putting other elements into another crystal's structure, and relaxing or resizing it with learned potentials"}, "values": {"band_gap_eV": 0.0}, "ground_state": {"method": "r²SCAN", "program": "dft", "energy_above_hull_meV_per_atom": 0, "band_gap_eV": 0.0, "magnetic_order": "none"}, "notes_on_the_results": {"notes": ["The remaining notes are on the crystal's structure and ground state.", "The crystal's relaxation began in space group Imm2 with 12 atoms in the primitive cell, and ended within 0.03 Å of the higher symmetry of space group Imma."]}, "run_times": {"this_property": ["HSE06 single point with band energies (12 atoms, 75 k-points, bands at 9 k-points): 3.0 min on 16 vCPUs (AMD EPYC)."]}}